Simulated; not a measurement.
{"formula": "IrAsO4", "space_group": "I4_1md", "property": "optical response and colour of a metal", "method": {"name": "r²SCAN", "program": "dft", "known_error": "In our tests on 21 metals, its reflectance near 633 nm missed the measured one by 4 percentage points in the median, but by 19 to 28 in copper, TiN and AuAl₂, and in an earlier test by 38 in VN."}, "notes": ["The spectrum is that of independent particles, without local fields or spin–orbit coupling. The free electrons' damping isn't calculated, but taken as 0.1 eV. The transitions between bands are smeared by 0.1 eV, and their lifetimes, which would smooth peaks and dips, are left out.", "A reflectance is a flat surface's at normal incidence, and the colour is that of its mirror reflection in daylight. They and ε are means over polarisations. The film is free-standing and has that mean ε, and the sunlight is AM1.5G. The sphere is far smaller than the wavelength, and a value for a range is a mean over photon energy. The dip is the lowest clear local minimum from 390 to 750 nm, and its place is only rough.", "The lowest plasmon is taken as the first energy at which ε₁ rises through zero with an ε₂ under 2, or under 5 if that zero is sharp. The strongest peak of energy loss can lie far higher. Over 8 eV ε₁ often grazes zero, so the plasmon can be many eV wide, and another zero could have counted. Its energy hasn't been tested against measurement."], "values": {"unscreened_plasma_energy_of_free_electrons_eV": 1.54, "least_unscreened_plasma_energy_over_polarisations_eV": 1.18, "polarisation_of_plasmon_and_onset": "across c", "lowest_plasmon_eV": 17.32, "interband_onset_eV": 0.78, "reflectance_percent": {"450 nm": 22, "550 nm": 21, "633 nm": 21, "650 nm": 21}, "permittivity_at_633_nm": {"ε1": 6.2, "ε2": 4.0}, "dip_in_reflectance": {"wavelength_nm": 640, "reflectance_percent": 21}, "interband_ε2": {"0.5 eV": 0.48, "0.75 eV": 0.53, "1 eV": 4.8, "1.25 eV": 5.3, "1.5 eV": 4.1, "2 eV": 4.0, "3 eV": 3.9, "5 eV": 2.0}, "colour_CIELAB": {"L*": 53, "a*": 0, "b*": -2, "C*": 2}, "sunlight_absorbed_by_an_opaque_piece_percent": 76, "daylight_through_a_10_nm_film_percent": 66, "width_of_hyperbolic_range_eV": 0.06, "absorption_of_a_small_sphere_in_water_um2_per_um3": {"400 to 700 nm": 7.6, "700 to 1350 nm": 6.2}, "mean_interband_ε2_from_800_to_2500_nm": 3.3}, "structure": {"cell": {"a": 6.388, "c": 6.035}, "sites": [["Ir", "4a", 0, 0, 0], ["As", "4a", 0, 0, 0.4902], ["O", "8b", 0, 0.1872, 0.2608], ["O", "8b", 0, 0.1906, 0.7271]], "relaxed_in": "r²SCAN", "starting_structure": "a calculated one from the Alexandria database"}, "ground_state": {"method": "r²SCAN", "program": "dft", "energy_above_hull_meV_per_atom": 100, "magnetic_order": "none"}, "notes_on_the_results": {"notes": ["The free electrons' plasma energy is 1.54 eV (1.7 across c and 1.2 along c). The plasmon is given for light polarised across c, where the crystal conducts best. That polarisation's ε₁ first rises through zero at 0.54 eV, but with an ε₂ of 2.3 that is too damped to count as a plasmon. With such a loss a zero counts only if its width is under a fifth of its energy, and this one's width is 0.13 eV, which depends on the assumed damping. The lowest zero that is sharp, or has little loss, is the plasmon at 17.32 eV.", "Up to 8 eV, the mean ε₂ of the transitions between bands has local peaks of 5.8 at 1.2 eV, 5.4 at 3.6 eV and 6.9 at 7.1 eV. For light polarised across c, the ε₂ of the transitions between bands first reaches 1 at 0.78 eV. A clear window, in which it stays under 1 just above the plasmon, is looked for only where the plasmon lies under 5 eV.", "At 633 nm, by axis, ε is 3.9 + 1.8i across c and 11 + 8.5i along c. Depending on the polarisation, it reflects 13% across c and 36% along c, a contrast of 22 points by the unrounded values.", "Between 0.5 and 5 eV, a small sphere of it in water absorbs with its most prominent peak at 3.84 eV, where its cross-section for each volume is 29 μm² per μm³ and ε is 0.44 + 4.7i for the polarisation that absorbs most. The sphere's plasmon needs ε₁ near −3.5 and a small ε₂.", "From 0.40 eV to 0.46 eV the crystal is hyperbolic: ε₁ is negative for one polarisation and positive for another, and in both larger in size than ε₂. The loss matters least at 0.41 eV, where ε is −6.7 + 4.4i across c and 3.2 + 2.2i along c. Its lower end is set by the positive ε₁, and just beyond it ε is 2.4 + 2.5i along c. Its upper end is set by the negative ε₁, and just beyond it ε is −3.0 + 3.2i across c.", "The remaining notes are on the crystal's structure and ground state.", "Spin–orbit coupling takes the ground state's density of states at the Fermi level from 0.28 to 0.18 per eV per atom."]}, "run_times": {"this_property": ["r²SCAN single point with independent-particle optics (12 atoms, 8×8×8 k-mesh, 109 bands, k·p interpolation between the k-points): 72 s on 4 vCPUs (AMD EPYC)."]}}